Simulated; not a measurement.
{"formula": "Sc3Ni", "space_group": "Immm", "property": "Bader charges", "method": {"name": "r²SCAN, with Bader's analysis of the density", "program": "our DFT code", "known_error": "In our tests on over 100 crystals, our DFT code's and VASP's mean charges of an element differed by 0.01 e in the median, and by about 0.3 e at most, in perchlorates, where our DFT code's match a calculation with all the electrons."}, "notes": ["A Bader charge is not an oxidation state: in a salt it's usually smaller, and in an alloy it also counts how the atoms share the space.", "Our own script averages the atoms' charges, and gives any maximum of the density on a bond between two like atoms of a non-metal or metalloid to those atoms.", "Electrons between the atoms, as in an electride, count as an atom's unless the density has a maximum there."], "caution": "Some of these results are doubtful; see the notes after them.", "values": {"mean_charges_e": {"Sc": null, "Ni": -2.47}, "mean_basin_volumes_Å3": {"Sc": 15.4, "Ni": 29.5}, "electrons_outside_the_atoms_per_formula_unit": null}, "structure": {"cell": {"a": 3.329, "b": 4.839, "c": 9.943}, "sites": [["Sc", "2a", 0, 0, 0], ["Sc", "4j", 0.5, 0, 0.2999], ["Ni", "2c", 0.5, 0.5, 0]], "relaxed_in": "r²SCAN", "starting_structure": "a calculated one from the Alexandria database"}, "ground_state": {"method": "r²SCAN", "program": "our DFT code", "energy_above_hull_meV_per_atom": 59, "magnetic_order": "none"}, "notes_on_the_results": {"notes": ["The density has maxima away from the nuclei, whose 0.57 electrons per formula unit belong to no atom.", "Some are so faint that a small change of the density could remove them. Sc has +1.01 e with them and about +0.82 without, so its charge is not settled.", "The basins leave out 5% of the cell, where the density is under 0.001 electrons per bohr³ or belongs to no atom.", "The remaining notes are on the crystal's structure and ground state.", "The crystal lies 59 meV per atom above another structure of this formula, one built by analogy with a form of Y₃Ni, in space group Pnma."]}, "run_times": {"this_property": ["Our DFT code, r²SCAN single point with Bader charges (4 atoms, 2,880 k-points): 68 s on 4 vCPUs (Intel Xeon)."]}}